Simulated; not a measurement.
{"formula": "La4Au5Ge2", "space_group": "P2/m", "property": "relaxed structure and formation energy", "method": {"name": "r²SCAN", "program": "our DFT code", "known_error": "On alloys and other crystals with few anions or none in our tests, it missed measured formation enthalpies by 0.05 eV per atom and volumes by 1.5% on average. Its competing phases and elements may have used any of our builds. Put on one zero, their energies agreed within 0.13 meV per atom in nine of ten, but about one magnetic run in fifty ended in another state."}, "notes": ["A learned potential took the relaxation's first steps, and DFT finished it. No distortion of lower symmetry was looked for, except any that an order of spins or orbitals brings, so the crystal may be unstable against one.", "The values with spin–orbit coupling rest on a further run, with no atom moved. All the others leave it out. In our tests on six compounds, our DFT code and VASP differed by 0.01 eV per atom on average in the coupling's effect on the formation energy.", "The hull is built from a list of measured and predicted phases of these elements, in the same method. Most of those were relaxed by a learned potential and then loosely by DFT, which in a few left the potential's cell as it was.", "In our tests the cohesive energies of 22 transition metals missed by 0.4 eV per atom on average, and a compound carries its elements' errors in proportion.", "The states at the Fermi level are averaged over about 0.1 eV.", "A label such as La1 counts that element's sites, in the structure's order.", "The formation energy is relative to double hcp La, fcc Au and diamond Ge.", "Our list of phases has no other structure of this formula, so none was compared."], "structure": {"cell": {"a": 7.645, "b": 4.111, "c": 8.761, "beta": 92.4}, "sites": [["La", "2m", 0.2427, 0, 0.3816], ["La", "2m", 0.2773, 0, 0.8604], ["Au", "1b", 0, 0.5, 0], ["Au", "2n", 0.0812, 0.5, 0.6453], ["Au", "2n", 0.3654, 0.5, 0.118], ["Ge", "2n", 0.4367, 0.5, 0.6263]], "relaxed_in": "r²SCAN", "before_relaxation": {"source": "a calculated one from the Alexandria database", "space_group": "P2/m", "cell": {"a": 7.611, "b": 4.185, "c": 8.725, "beta": 90.19}, "sites": [["La", "2m", 0.2474, 0, 0.3946], ["La", "2m", 0.2808, 0, 0.8623], ["Au", "1b", 0, 0.5, 0], ["Au", "2n", 0.0691, 0.5, 0.6524], ["Au", "2n", 0.3589, 0.5, 0.1223], ["Ge", "2n", 0.4329, 0.5, 0.6302]]}}, "values": {"formation_energy_eV_per_atom": -0.843, "energy_above_hull_meV_per_atom": 98, "cohesive_energy_eV_per_atom": 4.53, "band_gap_eV": 0.0, "states_at_fermi_level_per_eV_per_atom": 0.57, "unenhanced_sommerfeld_coefficient_mJ_per_K2_per_mol_of_atoms": 1.35, "density_g_per_cm3": 10.17, "volume_Å3_per_atom": 25.01, "magnetic_order": "none", "formation_energy_with_spin_orbit_eV_per_atom": -0.856, "band_gap_with_spin_orbit_eV": 0.0, "states_at_fermi_level_with_spin_orbit_per_eV_per_atom": 0.56, "dimensions_of_bonding": 3, "is_polar": false, "nearest_neighbours_Å": {"Ge–Ge": 2.45, "Au–Ge": 2.65, "Au–Au": 2.79, "La–Au": 3.11, "La–Ge": 3.18}, "neighbours": {"La1": "4 Ge (2 at 3.20 and 2 at 3.28 Å) and 6 Au (2 at 3.22, 2 at 3.26 and 2 at 3.37 Å)", "La2": "8 Au at 3.11 to 3.42 Å and 2 Ge at 3.18 Å", "Au1": "4 Au (2 at 2.94 and 2 at 3.19 Å) and 4 La at 3.23 Å", "Au2": "1 Ge at 2.73 Å, 2 Au at 2.79 and 3.19 Å and 6 La (2 at 3.13, 2 at 3.22 and 2 at 3.37 Å)", "Au3": "1 Ge at 2.65 Å, 2 Au at 2.94 and 2.98 Å and 6 La (2 at 3.11, 2 at 3.26 and 2 at 3.42 Å)", "Ge": "1 Ge at 2.45 Å, 2 Au at 2.65 and 2.73 Å and 6 La (2 at 3.18, 2 at 3.20 and 2 at 3.28 Å)"}, "lowest_mixture_of_other_formulas": [{"formula": "LaAuGe", "space_group": "P6_3mc", "share_of_atoms": 0.545, "formation_energy_eV_per_atom": -0.977, "structure_is_from": "the Materials Project"}, {"formula": "La3Au4", "space_group": "R-3", "share_of_atoms": 0.318, "formation_energy_eV_per_atom": -0.904, "structure_is_by_analogy": true}, {"formula": "LaAu2", "space_group": "Imma", "share_of_atoms": 0.136, "formation_energy_eV_per_atom": -0.883, "structure_is_from": "the Materials Project"}], "energy_above_that_mixture_meV_per_atom": 98}, "notes_on_the_results": {"notes": ["No lower state came from starting with parallel or opposed spins."]}, "run_times": {"relaxation_and_ground_state": ["The learned potential PET-MAD, first guess at the structure, which DFT may not use (11 atoms): 13 s on 4 vCPUs (Intel Xeon).", "Our DFT code, r²SCAN single point, 2 runs (11 atoms): 25 s (120 k-points, light settings) and 40 s (36 k-points, spin-polarised) on 4 vCPUs (Intel Xeon).", "Our DFT code, r²SCAN single point, 9 runs: from 13 s (11 atoms, 120 k-points, spin-polarised, light settings) to 43 s (22 atoms, 60 k-points, spin-polarised, light settings) on 16 vCPUs (Intel Xeon), summing to 3.7 min.", "Our DFT code, r²SCAN relaxation (11 atoms, 140 k-points, 6 steps): 21 s on 16 vCPUs (Intel Xeon).", "Our DFT code, r²SCAN single point with band energies (11 atoms, 168 k-points, bands at 251 k-points): 19 s on 16 vCPUs (Intel Xeon).", "Our DFT code, r²SCAN single point with density of states (11 atoms, 72 k-points, 576-point k-mesh for the density of states): 29 s on 16 vCPUs (Intel Xeon).", "Our DFT code, r²SCAN+SOC single point with density of states (11 atoms, 72 k-points, 576-point k-mesh for the density of states): 85 s on 16 vCPUs (Intel Xeon).", "Together these used 1.7 vCPU-hours."]}}